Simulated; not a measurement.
{"formula": "Zn2BeO3", "space_group": "Imm2", "property": "point defect", "of": {"defect": "Be on Zn's site"}, "method": {"name": "HSE06 supercell at one k-point, with the atoms held where r²SCAN left them after a search in PBEsol, and corrected for its size", "program": "VASP 6.6.1, with our DFT code for the band gap and the permittivities, and pydefect 0.10.1 for the correction", "known_error": "This sort of defect wasn't checked systematically, but donors' levels deeper than 0.1 eV were 0.3 eV from measured ones on average, and anion vacancies' 0.5 eV."}, "notes": ["Charges from +2 to −2 were calculated, in a supercell of 96 atoms whose images lie 10.6 Å apart. There, at one mean-value k-point, away from Γ, VASP relaxed 16 defect structures with PBEsol, and then, with r²SCAN, the best at each charge that the defect held. A relaxation stops, often at its first step in the second functional, once it is predicted to gain under 4 meV more in the first or 8 meV in the second, and that gain is counted. One that runs out of steps may have up to 50 meV left. The size correction (after Kumagai and Oba) uses a static permittivity of 8.0 to 10.5 by axis.", "VASP then ran HSE06 on one of the defect's structures and on the perfect cell, with the atoms held. Those are the states that were stable in r²SCAN or might become so, and the hybrid hasn't tested any other charge. The valence-band top is the perfect cell's highest level, moved by r²SCAN's step from its k-point to the true top, and the gap of 3.6 eV is HSE06's by our DFT code.", "An electron that might trap itself beside it wasn't sought. Only the nearest neighbours are listed, so longer bonds may be left out.", "The remaining notes are on the crystal's structure and ground state.", "The gap of an oxide of Zn, Cd, In or tetravalent Sn in r²SCAN is often half the real one."], "caution": "Some of these results are doubtful; see the notes after them.", "structure": {"cell": {"a": 2.985, "b": 9.104, "c": 4.371}, "sites": [["Zn", "4d", 0, 0.3382, 0], ["Be", "2a", 0, 0, 0.0028], ["O", "2b", 0, 0.5, 0.298], ["O", "4d", 0, 0.1483, 0.2114]], "relaxed_in": "r²SCAN", "starting_structure": "a calculated one from the Alexandria database"}, "values": {"host_band_gap_eV": 3.57, "stable_charges": [0], "transition_levels": []}, "ground_state": {"method": "r²SCAN", "program": "our DFT code", "energy_above_hull_meV_per_atom": 64, "magnetic_order": "none"}, "notes_on_the_results": {"notes": ["The defect is neutral at every Fermi level, with no level found in the gap. No positive state was found to be stable in the gap. No negative state was found to be stable in the gap.", "Counting from the valence-band top, the study from r²SCAN's energies, in the same gap, has no level in the gap.", "At a charge of 0, it has 4 O at 1.68 to 1.74 Å, where Zn had 4 O at 1.96 Å.", "HSE06 often makes so wide a gap too narrow, by a few tenths of an eV or, in the widest, by over 2 eV, so levels may lie further from one edge or both than is given, and one just inside the true gap may be missed."]}, "run_times": {"this_property": ["Our DFT code, r²SCAN single point (6 atoms, 144 k-points): 5 s on 4 vCPUs (Intel Xeon 6975P-C).", "Our DFT code, HSE06 single point (6 atoms, 144 k-points): 10 s on 16 vCPUs (AMD EPYC).", "Our DFT code, r²SCAN single point with band energies (6 atoms, 384 k-points, bands at 4 k-points): 4 s on 4 vCPUs (AMD EPYC).", "Our DFT code, r²SCAN DFPT Γ-point phonons, permittivity and Born charges with their ground state (6 atoms, 243 k-points, further k-points of its own for the field's response): 36 s on 4 vCPUs (Intel Xeon 6975P-C).", "pydefect, finite-size charge corrections, 19 runs: 2 to 4 s each on 4 vCPUs (AMD EPYC), summing to 54 s.", "Its runs, timed or not, include those on the perfect crystal, and the semilocal search for the defect's structures."]}}